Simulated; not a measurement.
{"formula": "InVSe2", "space_group": "Cm", "property": "band gap", "method": {"name": "HSE06, without phonons or spin–orbit coupling", "program": "dft", "known_error": "In our tests on 44 magnetic insulators of 3d metals, HSE06 missed the measured gap, mostly an edge of absorption, by 0.7 eV on average, and was usually too wide."}, "notes": ["The least direct gap is taken within one spin.", "HSE06's band edges were sought on its k-mesh, at points where the ground state's bands lie at or near their edges, and where its own levels pointed to a narrower gap. So a place that symmetry doesn't fix is usually taken from those bands, and is only rough.", "HSE06 can open a false gap in a magnetic chalcogenide, pnictide or intermetallic compound of V, Cr, Fe, Co or Ni that is really a metal, or make a real gap far too wide: in one of our tests three times the measured one.", "HSE06 with spin–orbit coupling isn't set up here for magnets.", "Spin–orbit coupling, which is left out, may change this gap.", "Coordinates of k are in the reciprocal axes of the conventional cell.", "The remaining notes are on the crystal's structure and ground state.", "r²SCAN+rVV10 can choose the wrong magnetic order, or give one to a crystal that really has none."], "caution": "The crystal's structure or ground state is in some doubt; see the notes after the results.", "values": {"band_gap_eV": 0.41, "gap_type": "indirect", "valence_top_at": "near k = (0.79, 0.04, −0.17)", "conduction_bottom_at": "zone-boundary point k = (1, 0, −0.5)", "least_direct_gap_eV": 0.55, "least_direct_gap_at": "zone-boundary point k = (1, 0, 0)", "band_gap_with_spin_orbit_eV": null}, "structure": {"cell": {"a": 16.421, "b": 3.719, "c": 6.177, "beta": 95.69}, "sites": [["In", "2a", 0, 0, 0], ["In", "2a", 0.4235, 0, 0.5659], ["V", "2a", 0.2086, 0, 0.1342], ["V", "2a", 0.7046, 0, 0.5551], ["Se", "2a", 0.1072, 0, 0.4066], ["Se", "2a", 0.2811, 0, 0.7769], ["Se", "2a", 0.6264, 0, 0.9084], ["Se", "2a", 0.8055, 0, 0.2813]], "relaxed_in": "r²SCAN+rVV10", "starting_structure": "a calculated one from the Alexandria database"}, "ground_state": {"method": "r²SCAN+rVV10", "program": "dft", "energy_above_hull_meV_per_atom": 126, "band_gap_eV": 0.18, "magnetic_order": "ferromagnetic", "kind_of_order_is_decided_in_this_method": false}, "notes_on_the_results": {"notes": ["Both edges belong to the majority spin.", "The remaining notes are on the crystal's structure and ground state.", "The crystal's relaxation began in space group R3m with 4 atoms in the primitive cell, and didn't keep that symmetry.", "The magnetic order is undecided, since an order that lay near or below parallel spins in rougher runs has no final run on this structure.", "Calculated moments can open a gap as narrow as this crystal's in one that is really a metal, as r²SCAN's do in TaSe₂, though a real gap may also be wider."]}, "run_times": {"this_property": ["HSE06 single point with band energies, 3 runs (8 atoms, 48 k-points, spin-polarised): from 33 s to 98 s (both of those: bands at 9 k-points) on 16 vCPUs, summing to 2.8 min.", "PBEsol+U single point, 8 runs (8 atoms, 15 k-points, spin-polarised): 7 to 14 s each on 4 vCPUs (Intel Xeon), summing to 89 s.", "PBEsol+U search for the lowest filling of the orbitals (8 atoms, 15 k-points, spin-polarised, light settings): 53 s on 4 vCPUs (Intel Xeon).", "Together these used 53 vCPU-minutes."]}}